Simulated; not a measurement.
{"property": "structure and energy of a dislocation's core", "host": "Ta", "host_structure": "bcc", "dislocation": "⟨100⟩ edge dislocation", "burgers_vector": "⟨100⟩, 3.28 Å long", "line": "⟨011⟩", "glide_plane": "{011}", "series": "The ⟨100⟩ edge dislocation by host and by form, and the dislocations of Ta.", "cell": "A periodic cell of 294 atoms, 4.6 Å long along the line, has two straight dislocations of opposite sign. Each lies 23 Å from the nearest other, and the cell was strained to cancel its mean normal stresses across the line, which leaves shear stresses of up to 0.1 GPa.", "method": "Plane-wave PAW DFT, at 0 K, with no vibrations or spin–orbit coupling. Every run has a cutoff of 330 eV (the middle of its fade, and below the program's default for many elements), with the DFT code's larger frozen core for Ta, and Gaussian smearing of 0.25 eV. PBEsol relaxed the structures, at its own lattice. The values in r²SCAN and RPBE are single points on those, scaled to each one's own volume. Each supercell's energy follows the DFT code's search for lower electronic states, magnetic ones included. Forces are under 0.005 eV/Å on a 1×1×4 k-mesh that is shifted by a quarter step. The final energies are on nine shifted meshes, of 1×1×8 in PBEsol, r²SCAN and RPBE. Their mean stands for one with 3×3 points across the line, and twice as many along it as each has.", "search": "Classical potentials, fitted to other crystals of this sort or to this one, relaxed 120 starts from elasticity, some after heating. DFT relaxed 2 of their lowest results. Only neutral cells of this period were tried.", "definition": "Energies are for each Å of one dislocation, as the mean of the two. The excess is over the same atoms in the perfect crystal, and depends on this cell. The core's energy is that less the array's anisotropic elastic energy, such that a lone dipole of width d along x has 2 E_core + 2 K ln(d/b). So it depends on the choice of b as the core's radius. The excess volume is the cell's over the crystal's for the same atoms, at the crystal's length along the line. It includes the change that would cancel the final meshes' mean normal stresses across the line, by linear elasticity.", "known_errors": "Three cores were compared with electron micrographs, within a check that failed on semiconductors. r²SCAN makes Al's Lomer core compact, as seen. In PBEsol, Ti's prismatic edge is 7% too narrow, and the partials of Al's 60° dislocation are 24% too far apart (18–36% by other fits, with 30% allowed). Energies, bond lengths and all other cores, including every bcc one, are unchecked. In 24 cores of bcc metals, a cell with about a third fewer atoms changed the core's energy by 0.02 eV/Å (4%) on average. Those tests of size had coarser k-meshes. The structure and its widths are from the relaxation's coarse mesh. In 58 tests of r²SCAN, PBEsol and RPBE on small cells, these settings gave forces within 0.5% of those at 600 eV with the default cores.", "excess_energy_eV_per_ang": {"PBEsol": 1.521, "r²SCAN": 1.493, "RPBE": 1.405}, "agreement": "They span 0.116 eV/Å, or 8% of their mean size.", "in_PBEsol": {"core_energy_eV_per_ang": 0.619, "elastic_energy_eV_per_ang": 0.902, "prefactor_K_eV_per_ang": 0.551, "excess_volume_ang3_per_ang": 2.3, "crystal": {"lattice_ang": {"a": 3.282}, "stiffness_GPa": {"C11": 284, "C12": 166, "C44": 74}}}, "structure_in_PBEsol": {"about": "z is along the line, and y normal to {011}. The atoms nearest to a core are given as element, x, y and z in Å from its middle, and Löwdin charge in e (less the cell's mean).", "cell_ang": [[34.55, 0.0, 0.0], [0.07, 32.54, 2.32], [0.0, 0.0, 4.64]], "one of the two cores": {"atoms_unlike_the_crystal's_by_common_neighbour_analysis_in_4.64_ang_of_line": {"other": 8}, "least_and_greatest_Voronoi_volume_percent_over_the_crystal's": [-10.0, 23.5], "atoms": ["Ta 0.04 -0.99 2.35 -0.12", "Ta -1.34 -0.74 0.03 -0.09", "Ta 1.43 -0.71 0.03 -0.08", "Ta 0.11 1.71 2.36 0.11", "Ta -2.07 1.87 0.03 0.04", "Ta -2.76 -0.50 2.35 -0.01", "Ta 2.86 -0.49 2.35 -0.01", "Ta 2.22 1.88 0.04 0.03", "Ta 0.05 -3.19 0.03 0.03", "Ta -1.54 -3.16 2.35 -0.01", "Ta 1.64 -3.15 2.35 -0.02", "Ta 0.07 3.88 0.03 0.04", "Ta -1.69 3.93 2.35 0.04", "Ta -3.05 -3.00 0.03 -0.01", "Ta -4.27 -0.41 0.03 0.01", "Ta 3.15 -2.99 0.03 -0.01", "Ta -3.87 1.97 2.35 -0.02", "Ta 1.84 3.95 2.35 0.04", "Ta 4.37 -0.40 0.03 0.01", "Ta 4.00 1.97 2.35 -0.02", "Ta -4.57 -2.84 2.35 0.00"]}}, "run_times": ["PBEsol relaxations of a clean dipole's atoms and cell, in the DFT code, 2 runs (294 atoms): 90 to 91 s each on one H200.", "PBEsol single point of a clean dipole, with a search for lower electronic states, in the DFT code, 9 runs (294 atoms): 85 to 97 s each on one H100.", "r²SCAN single point of a clean dipole, with a search for lower electronic states, in the DFT code, 9 runs (294 atoms): 153 to 175 s each on one H100.", "RPBE single point of a clean dipole, with a search for lower electronic states, in the DFT code, 9 runs (294 atoms): 90 to 101 s each on one H100."]}